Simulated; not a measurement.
{"property": "binding energies and charge levels of a defect pair", "host": "bixbyite In₂O₃", "formula": "In2O3", "space_group": "Ia-3", "defect": "Si on a site of In next to Zn on a site of In", "symbol": "Si_In–Zn_In", "method": "The defects' values and the gaps are calculated by DFT, and not measured. The main ones are the hybrid HSE06's, with PBE0's and r²SCAN's beside them where those were obtained. The program is the DFT code, a plane-wave PAW code, at 420 eV, with one mean-value k-point in each supercell. In every functional the cell is held at r²SCAN's lattice, and the host's sites and the distances between them are r²SCAN's. At each charge r²SCAN relaxed many starts in the small cell (sites, bonds made or broken, spins and random moves), and the best of those in the main cell. HSE06 then relaxed the best few at the charges that might be stable, with further starts where a carrier might settle on one atom. PBE0, whose gap is wider, relaxed HSE06's lowest states again. Charged cells have Kumagai and Oba's correction (Phys. Rev. B 89, 195205), by our own code, with the static permittivity. Band edges are the perfect crystal's in the same functional, a hybrid's from a coarse mesh plus r²SCAN's change to a fine one, and they aren't shifted to the measured gap. As a check of the size, r²SCAN's lowest structures were relaxed again in the large cell. There is no spin–orbit coupling, dispersion term or vibrational energy. Each run's spin is collinear and fixed. Open shells with no net spin were tried only on dangling bonds in a covalent crystal, or where some moments had turned over by themselves. Holes on separate anions were mostly tried only with parallel spins, so their net spin is undecided.", "known_error": "Against 60 measured levels of pairs, most of them in Si and none a deep one in an oxide, this method's HSE06 missed by 0.09 eV on average and by at most 0.42, so close levels or spins may be in the wrong order, and 14 of the 60 came out metastable or at or beyond a band's edge. Against 18 measured binding energies HSE06 missed by 0.21 eV on average and by at most 0.74, nearly always binding too strongly. Other functionals' values weren't checked against measurements. Levels in wide-gap oxides and nitrides are probably less sure, since they move with the share of exact exchange. The large cell moved about 95% of r²SCAN's levels and bindings by 0.09 eV or less, though it tends to move a layered host's further. Searching 61 defects again, with three times the random moves, found a lower state in HSE06 for 5 of them, by 0.2 to 0.5 eV, and at 7 of 183 stable charges.", "definitions": "The two parts are nearest neighbours of their kinds of site, and an interstitial lies beside its partner or on an atom beside it. A binding energy is the separate parts' energy less the pair's, so it's positive where they attract. At a fixed charge the parts share it in the cheapest way that their counted states allow, which may leave a hole (h⁺) or an electron (e⁻) to the crystal. At a given Fermi level each has its own stable charge, and electrons come and go at that level. A neutral defect is the lowest of its neutral state and its charged ones with their carriers given to the crystal, at the band's edge or self-trapped. Each charge has the lowest sites, shape and spin that were found for it, so a level may join states on unlike sites. Levels are thermodynamic. Stable charges, structures and unlabelled values are HSE06's. A level at or just beyond an edge is of a localised state, and may lie inside the real gap, above all where HSE06's is too narrow. Another functional's values are for the same charges, from its own valence band, and may lie outside its own gap. They're left out where no such state was obtained in it, or its lowest isn't counted. A state isn't counted if a carrier has over 30% of its weight spread on the far half of the atoms, so shallow, hydrogen-like levels are missing, and such a donor or acceptor shows as charged across the gap. Nor is one in which the host breaks down at an extreme charge, by joining its anions with more holes than the parts bring or by further atoms leaving their sites, though most that have a milder charge's shape do count, as do most pairs with v_O at +2. Such states weren't searched in full. A state's energy is its cell's less the perfect cell's, with its electrons exchanged at the valence band's top and no reservoir for its atoms. Its nearest atoms are in Å from its middle. An atom's moment is the spin in its share of the cell, which can be a neighbour's dangling bond's. A small v is a vacancy.", "notes_with_values_in_HSE06_unless_they_name_another_method": ["Some of these results are doubtful; see the notes after them."], "band_gap_eV": {"HSE06": 2.6, "PBE0": 3.3, "r2SCAN": 1.66}, "binding_energies": {"at_fixed_charge": [{"reaction": "Si_In(+1) + Zn_In(+1) → Si_In–Zn_In(+2)", "binding_eV": {"HSE06": 0.5, "r2SCAN": 0.12, "r2SCAN_in_the_large_cell": 0.11}}, {"reaction": "Si_In(+1) + Zn_In(0) → Si_In–Zn_In(+1)", "binding_eV": {"HSE06": 0.74, "PBE0": 0.76, "r2SCAN": 0.28, "r2SCAN_in_the_large_cell": 0.27}}, {"reaction": "Si_In(+1) + Zn_In(-1) → Si_In–Zn_In(0)", "binding_eV": {"HSE06": 0.6, "PBE0": 0.61, "r2SCAN": 0.52, "r2SCAN_in_the_large_cell": 0.53}}], "by_fermi_level_in_HSE06": [{"fermi_level": "the host's own trapped hole's", "reaction": "Si_In(+1) + Zn_In(+1) → Si_In–Zn_In(+2)", "doubt": "Undecided, since in HSE06 it would move by -0.7 eV with the rearranged states that aren't counted.", "binding_eV": {"HSE06": 0.5}}, {"fermi_level": "mid-gap", "reaction": "Si_In(+1) + Zn_In(-1) → Si_In–Zn_In(0)", "binding_eV": {"HSE06": 0.6}}, {"fermi_level": "the conduction band's bottom", "reaction": "Si_In(+1) + Zn_In(-1) → Si_In–Zn_In(0)", "binding_eV": {"HSE06": 0.6}}], "between_neutral_defects_in_HSE06": {"binding_eV": {"HSE06": 2.39}, "with_their_carriers_in_the_crystal": ["Si_In(+1)"]}}, "stable_charges_in_HSE06": [2, 1, 0], "charge_transition_levels": [{"transition": "(+2/+1)", "above_valence_band_eV": {"HSE06": 0.36, "r2SCAN": -0.15, "r2SCAN_in_the_large_cell": -0.15}, "below_conduction_band_in_HSE06_eV": 2.24}, {"transition": "(+1/0)", "above_valence_band_eV": {"HSE06": 0.95, "PBE0": 1.33, "r2SCAN": 0.28, "r2SCAN_in_the_large_cell": 0.25}, "below_conduction_band_in_HSE06_eV": 1.65}], "parts_alone": {"Si_In": {"stable_charges_in_HSE06": [1], "charge_transition_levels": []}, "Zn_In": {"stable_charges_in_HSE06": [1, 0, -1], "charge_transition_levels": [{"transition": "(+1/0)", "above_valence_band_eV": {"HSE06": 0.6, "PBE0": 0.99, "r2SCAN": 0.01, "r2SCAN_in_the_large_cell": 0.01}, "below_conduction_band_in_HSE06_eV": 2.0}, {"transition": "(0/-1)", "above_valence_band_eV": {"HSE06": 0.81, "PBE0": 1.18, "r2SCAN": 0.52, "r2SCAN_in_the_large_cell": 0.52}, "below_conduction_band_in_HSE06_eV": 1.79}]}}, "states": [{"method": "HSE06", "charge": 2, "stable_for_fermi_levels_eV": [0.0, 0.36], "net_spin_μB": 2, "structure": "One Si lies on a 6-fold site of In, with 4 O at 1.65 to 1.68 Å. One Zn lies on a 6-fold site of In, with 5 O at 2.03 to 2.22 Å. Those two atoms are 4.13 Å apart. Its largest moments, in μB, are 0.75 on O, 0.66 on O and 0.29 on O.", "energy_eV": {"HSE06": 7245.684}, "of_which_Kumagai_Oba_correction_eV": 0.202, "nearest_atoms": ["Si -0.12 -1.56 -1.35", "Zn 0.12 1.56 1.35", "O -1.09 -0.73 -0.31", "O 0.87 -0.60 -2.28", "O 0.90 -2.46 -0.38", "O -0.96 -2.51 -2.45", "O 1.01 -0.08 2.14", "O 1.21 2.68 2.69", "O -1.15 2.43 -0.07", "O 1.60 2.24 -0.09", "O -1.57 2.19 2.64", "O -1.84 -3.28 0.12", "O -1.87 0.32 -2.72", "O -3.45 2.06 -2.53"], "next_state_found": {"method": "HSE06", "higher_by_eV": {"HSE06": 0.13}, "net_spin_μB": 2, "structure": "One Si lies 0.35 Å from a 6-fold site of In, with 4 O at 1.67 to 1.69 Å. One Zn lies 0.31 Å from a 6-fold site of In, with 5 O at 1.95 to 2.45 Å. Those two atoms are 3.54 Å apart. Its largest moments, in μB, are 0.89 on O and 0.82 on O."}}, {"method": "HSE06", "charge": 1, "stable_for_fermi_levels_eV": [0.36, 0.95], "net_spin_μB": 1, "structure": "One Si lies 0.42 Å from a 6-fold site of In, with 4 O at 1.65 to 1.68 Å. One Zn lies on a 6-fold site of In, with 5 O at 2.03 to 2.21 Å. Those two atoms are 4.23 Å apart. Its largest moments, in μB, are 0.57 on O and 0.42 on O.", "energy_eV": {"HSE06": 7246.044}, "of_which_Kumagai_Oba_correction_eV": -0.021, "nearest_atoms": ["Si 0.05 -1.57 1.41", "Zn -0.05 1.57 -1.41", "O 0.97 -0.53 0.53", "O -0.95 -2.38 0.35", "O -1.00 -0.66 2.33", "O 0.88 -2.57 2.47", "O -0.94 -0.07 -2.20", "O -1.16 2.68 -2.77", "O 1.21 2.47 0.01", "O -1.54 2.23 0.02", "O 1.62 2.20 -2.71", "O 1.70 0.14 2.52", "O 1.75 -3.08 -0.16"], "next_state_found": {"method": "HSE06", "higher_by_eV": {"HSE06": 0.04}, "net_spin_μB": 1, "structure": "One Si lies 0.39 Å from a 6-fold site of In, with 4 O at 1.65 to 1.69 Å. One Zn lies on a 6-fold site of In, with 5 O at 2.04 to 2.16 Å. Those two atoms are 3.76 Å apart. Its largest moments, in μB, are 0.80 on O and 0.16 on O."}}, {"method": "HSE06", "charge": 0, "stable_for_fermi_levels_eV": [0.95, 2.6], "net_spin_μB": 0, "structure": "One Si lies 0.30 Å from a 6-fold site of In, with 4 O at 1.65 to 1.69 Å. One Zn lies on a 6-fold site of In, with 5 O at 2.04 to 2.21 Å. Those two atoms are 4.04 Å apart.", "energy_eV": {"HSE06": 7246.999}, "of_which_Kumagai_Oba_correction_eV": 0, "nearest_atoms": ["Si 0.09 -1.53 1.32", "Zn -0.09 1.53 -1.32", "O 0.97 -0.61 0.27", "O -0.98 -0.62 2.26", "O -0.99 -2.40 0.35", "O 0.86 -2.55 2.43", "O -1.01 -0.08 -2.17", "O 1.17 2.45 0.10", "O -1.20 2.68 -2.70", "O -1.58 2.22 0.08", "O 1.57 2.19 -2.63", "O 1.74 0.17 2.73", "O 1.74 -3.21 -0.15"], "next_state_found": {"method": "HSE06", "higher_by_eV": {"HSE06": 0.07}, "net_spin_μB": 0, "structure": "One Si lies on a 6-fold site of In, with 6 O at 1.77 to 1.93 Å. One Zn lies on a 6-fold site of In, with 5 O at 2.03 to 2.47 Å. Those two atoms are 3.50 Å apart."}}], "search": {"charges_tried": [-2, -1, 0, 1, 2], "r2SCAN_relaxations_in_the_small_cell": 280, "r2SCAN_relaxations_in_the_main_cell": 27, "HSE06_relaxations": 23}, "host_crystal": {"lattice": "relaxed in r²SCAN", "primitive_cell_Å": ["5.0785 5.0785 5.0785", "5.0785 -5.0785 -5.0785", "-5.0785 5.0785 -5.0785"], "atoms_Å": ["In 0.0000 0.0000 0.0000", "In 0.0000 5.0785 0.0000", "In 0.0000 0.0000 -5.0785", "In 5.0785 0.0000 0.0000", "In -2.1945 5.0785 -2.5393", "In 7.2731 0.0000 -2.5393", "In 2.1945 0.0000 -2.5393", "In 2.8840 5.0785 -2.5393", "In 2.5393 2.8840 0.0000", "In 2.5393 2.1945 -5.0785", "In 7.6178 2.1945 0.0000", "In -2.5393 2.8840 -5.0785", "In 0.0000 2.5393 -7.2731", "In 5.0785 2.5393 2.1945", "In 5.0785 2.5393 -2.8840", "In 0.0000 2.5393 -2.1945", "O 0.9685 1.4232 -3.7361", "O 4.1100 3.6553 -1.3424", "O -0.9685 3.6553 -3.7361", "O 6.0471 1.4232 -1.3424", "O 0.9685 8.7339 -1.3424", "O 4.1100 -3.6553 -3.7361", "O -0.9685 6.5017 -1.3424", "O 6.0471 -1.4232 -3.7361", "O 1.3424 6.0471 -3.6553", "O 3.7361 -0.9685 -1.4232", "O 1.3424 4.1100 -1.4232", "O 3.7361 0.9685 -3.6553", "O 3.7361 6.0471 3.6553", "O 1.3424 -0.9685 -8.7339", "O 3.7361 4.1100 1.4232", "O 1.3424 0.9685 -6.5017", "O 1.4232 6.4210 0.9685", "O 3.6553 -1.3424 -6.0471", "O 3.6553 6.4210 -0.9685", "O 1.4232 -1.3424 -4.1100", "O 3.6553 3.7361 -4.1100", "O 1.4232 1.3424 -0.9685", "O 1.4232 3.7361 -6.0471", "O 3.6553 1.3424 0.9685"], "static_permittivity_in_r2SCAN_xx_yy_zz": [10.5, 10.5, 10.5], "supercells": {"small": {"atoms": 80, "nearest_image_Å": 10.2}, "main": {"atoms": 160, "nearest_image_Å": 14.4, "matrix": [[-1, 1, 0], [-1, -1, -2], [-1, -2, -1]], "k_point": [-0.02, 0.52, -0.25]}, "large": {"atoms": 320, "nearest_image_Å": 17.6}}}, "notes_on_the_results": {"notes_with_values_in_HSE06_unless_they_name_another_method": ["Si_In–Zn_In(+2) has a state in which atoms of the host have joined or left their sites to take the further holes, which isn't counted. It would lie under the less positive charges for a Fermi level below 1.06 eV. The state that is given lies 0.81 eV above it.", "Zn_In(+1) has a state in which atoms of the host have joined or left their sites to take the further holes, which isn't counted. It would lie under the less positive charges for a Fermi level below 1.16 eV. The state that is given lies 0.91 eV above it.", "Zn_In(+2) has a state in which atoms of the host have joined or left their sites to take the further holes, which isn't counted. It would lie under the less positive charges for a Fermi level below 1.01 eV.", "In HSE06 the host traps a hole by itself, 0.11 eV from the band's edge, so a further one that a defect holds no more than 0.05 eV deeper isn't counted."]}, "run_times": ["search of many r²SCAN relaxations, four at a time, in the small cell, 8 runs (80 atoms): 819 to 7,084 s each on 16 vCPUs (AMD EPYC, Intel Xeon).", "r²SCAN relaxation, in the main cell, 28 runs: 64 to 532 s each on 8 vCPUs (AMD EPYC, Intel Xeon).", "HSE06 band edges, in the primitive cell (40 atoms): 15 s on 32 vCPUs (AMD EPYC).", "r²SCAN band edges, in the primitive cell, 2 runs (40 atoms): 7 to 12 s each on 32 vCPUs (AMD EPYC).", "HSE06 relaxation, in the main cell, 24 runs: 6 to 35 s each on one H100.", "r²SCAN relaxation, in the large cell: 54 s on 32 vCPUs (AMD EPYC).", "r²SCAN relaxation, in the large cell, 3 runs: 7 to 15 s each on one H100.", "PBE0 relaxation, in the main cell, 4 runs: 6 to 30 s each on one H100.", "PBE0 band edges, in the primitive cell (40 atoms): 12 s on 32 vCPUs (AMD EPYC)."]}